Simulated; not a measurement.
{"material": "amorphous Co₇₈P₁₆Fe₆", "nominal_atomic_percent": {"Co": 78.0, "Fe": 6.0, "P": 16.0}, "how_its_cells_were_made": "The learned potential PET-OMat-S 1.0 cooled 4 melts of about 100 atoms (starting temperature 1600 to 1700 K) at 17 to 57 K/ps, with its pressure corrected to DFT's, to 45% of their starting temperature, and then to 300 K in a few ps. VASP, in r²SCAN at one k-point, with collinear spin from a ferromagnetic start, then relaxed each glass's atoms and volume at 0 K. So fast a quench leaves more disorder than a real glass has, and the composition may really crystallise or unmix.", "cell": "Number 1 of 4. One cell's values scatter about the glass's.", "atoms_in_the_cell": {"Co": 78, "Fe": 6, "P": 16}, "structure": {"method": "A learned potential's quench, relaxed in r²SCAN by VASP.", "cubic_cell_side_angstrom": 10.321, "positions_angstrom": {"Co": [[6.91, 4.12, 1.32], [8.81, 0.59, 3.1], [2.82, 2.79, 8.16], [7.01, 5.76, 9.67], [0.33, 2.08, 2.89], [4.77, 0.01, 2.3], [0.93, 6.91, 6.48], [8.26, 1.96, 1.08], [8.34, 3.06, 3.26], [5.81, 0.93, 6.97], [7.78, 1.54, 5.12], [2.18, 7.89, 2.75], [0.25, 5.61, 9.91], [1.04, 3.31, 9.75], [2.68, 9.63, 1.16], [6.02, 3.52, 3.9], [9.83, 4.8, 3.6], [9.88, 3.68, 1.27], [10.28, 3.28, 7.58], [4.25, 2.32, 2.55], [2.89, 9.98, 3.92], [9.49, 9.68, 8.73], [4.45, 8.06, 1.47], [6.59, 1.53, 2.81], [2.85, 8.22, 5.56], [0.99, 5.54, 1.74], [5.4, 5.83, 3.01], [4.65, 9.08, 7.64], [8.69, 5.9, 1.32], [4.96, 9.97, 10.14], [8.14, 4.3, 5.64], [5.02, 6.06, 0.44], [9.78, 0.94, 6.83], [9.18, 8.11, 7.03], [4.95, 1.34, 4.63], [6.84, 8.93, 6.35], [0.72, 0.46, 4.76], [6.97, 7.35, 4.53], [5.12, 7.39, 5.98], [3.19, 5.81, 2.1], [3.63, 4.26, 4.07], [2.55, 2.05, 4.43], [6.5, 4.41, 7.79], [0.85, 1.27, 0.71], [8.76, 7.12, 9.29], [7.57, 5.35, 3.44], [0.6, 8.41, 4.67], [0.0, 7.78, 1.0], [1.58, 5.18, 8.03], [3.28, 1.56, 0.1], [10.02, 2.67, 5.08], [5.21, 6.48, 8.18], [6.68, 7.57, 2.23], [6.91, 9.94, 1.37], [3.38, 5.68, 6.28], [5.72, 1.7, 0.7], [4.88, 3.66, 9.84], [1.26, 0.98, 8.61], [9.11, 6.74, 5.05], [7.92, 2.4, 7.6], [7.22, 0.62, 9.4], [2.72, 9.53, 9.04], [4.23, 3.12, 6.19], [1.63, 5.97, 4.35], [8.77, 4.07, 9.55], [5.79, 5.24, 5.56], [3.22, 0.52, 6.5], [6.69, 9.74, 3.88], [2.82, 4.96, 10.07], [9.46, 1.73, 9.34], [0.7, 7.63, 8.72], [8.78, 8.52, 2.96], [7.31, 6.61, 6.97], [9.33, 5.56, 7.66], [1.87, 3.88, 5.92], [9.21, 10.11, 0.78], [0.61, 9.81, 2.58], [4.75, 8.28, 3.7]], "Fe": [[1.11, 9.38, 6.9], [2.31, 7.27, 0.21], [8.89, 9.59, 5.16], [2.3, 3.41, 1.54], [6.86, 8.52, 8.75], [2.9, 7.39, 7.84]], "P": [[4.06, 4.62, 8.04], [8.09, 8.18, 0.69], [0.01, 6.95, 3.08], [4.2, 0.98, 8.5], [3.74, 6.5, 4.27], [4.65, 4.2, 1.66], [1.46, 1.82, 6.49], [6.37, 2.93, 6.06], [1.48, 3.91, 3.57], [4.89, 9.63, 5.44], [2.41, 1.14, 2.33], [4.42, 7.93, 9.58], [10.32, 4.94, 5.83], [6.92, 2.88, 9.54], [0.85, 9.47, 10.2], [7.87, 0.16, 7.37]]}}, "density": {"method": "The volume that VASP's r²SCAN gave after the learned potential's quench.", "known_error": "Against 31 measured amorphous metals it was 3% high on average, and its root-mean-square error in a change was 9%.", "g_per_cm3": 8.2}}